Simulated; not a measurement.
{"formula": "Ca2CrN3", "space_group": "P-1", "property": "Seebeck coefficient against doping and temperature", "of": {"carriers": "electrons"}, "method": {"name": "Boltzmann equation at a constant relaxation time, on HSE06's bands with spin–orbit coupling, as our own script fitted them to its levels and r²SCAN's", "program": "The DFT code and BoltzTraP2 26.3.1"}, "notes": ["BoltzTraP2 interpolated the bands from 407 k-points that symmetry leaves distinct, and misses further points near the edges by about 1 meV.", "Each mass is that of one parabolic band with as many electrons and the same conductivity or Seebeck coefficient.", "The values without an axis are for grains of all orientations side by side. In so low a symmetry the axes are the conductivity's principal ones, which are found anew at each doping and temperature.", "While one sign of carrier conducts, the coefficient depends on how the relaxation time changes with energy, and not on its length. The second set of values has scattering in proportion to the density of states, which in doped crystals missed measurements by more, nearly always falling short, and sometimes had the wrong sign.", "Doping only moves the Fermi level in the static crystal's bands, which is crude at 10²¹ per cm³. Phonon drag and polarons are left out, and whether the crystal can be so doped or so heated isn't calculated."], "caution": "Some of these results are doubtful; see the notes after them.", "structure": {"cell": {"a": 5.528, "b": 5.698, "c": 6.299, "alpha": 72.66, "beta": 67.87, "gamma": 63.8}, "sites": [["Ca", "2i", 0.0882, 0.186, 0.1749], ["Ca", "2i", 0.3435, 0.5523, 0.3011], ["Cr", "2i", 0.3546, 0.0592, 0.6885], ["N", "2i", 0.1083, 0.3659, 0.7455], ["N", "2i", 0.3094, 0.9001, 0.4921], ["N", "2i", 0.406, 0.8289, 0.9248]], "relaxed_in": "r²SCAN", "starting_structure": "a measured one from the Crystallography Open Database"}, "values": {"net_doping_per_cm3": [1e+18, 1e+19, 1e+20, 1e+21], "seebeck_coefficient_microvolt_per_K": {"300 K": [-588, -391, -205, -75], "600 K": [-694, -496, -302, -133], "900 K": [-749, -551, -354, -169]}, "seebeck_coefficient_with_scattering_by_density_of_states_microvolt_per_K": {"300 K": [-520, -324, -142, -32], "600 K": [-620, -422, -229, -72], "900 K": [-679, -481, -285, -108]}, "seebeck_coefficient_by_axis_microvolt_per_K": {"best conducting": {"300 K": [-592, -395, -209, -78], "600 K": [-699, -501, -307, -136], "900 K": [-752, -554, -357, -170]}, "second": {"300 K": [-590, -393, -206, -67], "600 K": [-686, -488, -293, -115], "900 K": [-734, -536, -338, -153]}, "third": {"300 K": [-576, -379, -192, -76], "600 K": [-692, -495, -302, -150], "900 K": [-762, -564, -368, -186]}}, "conductivity_over_relaxation_time_1e18_per_ohm_m_s": {"300 K": [0.022, 0.21, 2.1, 17], "600 K": [0.018, 0.18, 1.8, 15], "900 K": [0.015, 0.15, 1.5, 13]}, "conductivity_over_relaxation_time_by_axis_1e18_per_ohm_m_s": {"best conducting": {"300 K": [0.033, 0.32, 3.2, 27], "600 K": [0.028, 0.28, 2.8, 25], "900 K": [0.024, 0.24, 2.4, 22]}, "second": {"300 K": [0.018, 0.18, 1.8, 14], "600 K": [0.015, 0.15, 1.5, 12], "900 K": [0.012, 0.12, 1.2, 10]}, "third": {"300 K": [0.014, 0.14, 1.3, 8.4], "600 K": [0.011, 0.1, 1.0, 8.7], "900 K": [0.0091, 0.091, 0.9, 8.2]}}, "fermi_level_above_the_conduction_band_bottom_eV": {"300 K": [-0.11, -0.05, 0.02, 0.14], "600 K": [-0.29, -0.17, -0.04, 0.12], "900 K": [-0.49, -0.31, -0.13, 0.08]}, "conductivity_mass_in_electron_masses": {"300 K": [1.3, 1.3, 1.4, 1.7], "600 K": [1.6, 1.6, 1.6, 1.9], "900 K": [1.9, 1.9, 1.9, 2.1]}, "seebeck_mass_in_electron_masses": {"300 K": [2.1, 2.1, 2.2, 2.6], "600 K": [2.4, 2.4, 2.4, 2.6], "900 K": [2.4, 2.4, 2.4, 2.4]}, "highest_power_factor_over_relaxation_time_1e10_W_per_m_K2_s": {"300 K": 10, "600 K": 27, "900 K": 38}, "doping_at_that_power_factor_per_cm3": {"300 K": 4e+20, "600 K": 8e+20, "900 K": 1e+21}, "seebeck_coefficient_at_that_power_factor_microvolt_per_K": {"300 K": -122, "600 K": -145, "900 K": -169}, "gap_of_these_bands_eV": 2.04}, "ground_state": {"method": "r²SCAN", "program": "dft", "energy_above_hull_meV_per_atom": 0, "magnetic_order": "none"}, "notes_on_the_results": {"notes": ["The bands are r²SCAN's, corrected by a fit to HSE06's own levels at 48 k-points. Near the edges the fit misses a point that is left out of it by about 5 meV, on average.", "The bands have a gap of 2.04 eV, against a gap of 1.02 eV in r²SCAN with spin–orbit coupling.", "Within 0.3 eV of their bottom, the conduction bands have minima at a point near k = (0.08, −0.24, 0.21) (2 valleys). Here k is in the reciprocal axes of the conventional cell. Valleys with a barrier of under 15 meV between them count as one.", "The highest power factor is sought among the dopings of 10¹⁷ to 10²¹ per cm³ that give the coefficient the carriers' own sign, and leave the Fermi level within 0.5 eV of the gap. At 900 K it is still rising at one of those limits.", "The remaining notes are on the crystal's structure and ground state.", "At its size, the gap in r²SCAN is typically 20 to 40% too narrow, by our tests, and can be under half the real one."], "on_the_method": {"known_error": "In our only tests with gaps over 1 eV in r²SCAN, on three oxides and TiCoSb, whose gaps reach 2.2 eV, it fell short of all 14 measured coefficients, typically by a third."}}, "run_times": {"this_property": ["r²SCAN+SOC single point with band energies, 7 runs (12 atoms, 60 k-points): from 13 s (bands at 14 k-points) to 28 s (bands at 103 k-points) on 16 vCPUs (AMD EPYC), summing to 2.7 min.", "Gaussian-process model of a hybrid's correction to the bands, 3 runs: 1 to 2 s each on 4 vCPUs (Intel Xeon), summing to 4 s.", "HSE06+SOC single point with band energies, 2 runs (12 atoms, 3×3×3 k-mesh, light settings): 91 s (bands at 15 k-points) and 1.8 min (bands at 19 k-points) on 16 vCPUs (AMD EPYC).", "BoltzTraP2, band interpolation and Boltzmann transport (12 atoms, 6 bands, 407 irreducible k-points): 5 s on 4 vCPUs (Intel Xeon).", "BoltzTraP2, band interpolation and search for valleys (12 atoms, 6 bands, 407 irreducible k-points): 2 s on 4 vCPUs (Intel Xeon).", "Together these used 96 vCPU-minutes."]}}